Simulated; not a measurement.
{"material": "amorphous SiO₂/largely crystalline HfO₂ with an oxide layer of P, at 3.6×10¹⁴ cations/cm²", "family": "thinner and thicker dipole layers between amorphous silica and largely crystalline hafnia", "design": {"dopant": "P", "codopant": null, "share": 50, "cations": 4}, "added_cations_1e14_per_cm2": {"P": 3.63}, "method": "Learned potentials made this structure. NEP89 quenched the two films, and PET-MAD relaxed them, and then, with every mass set to 25 u, melted the middle of the stack at 5000 K, held it at 3200 K for 4.5 ps, cooled it to 1400 K in 9 ps and then to 100 K, and relaxed it. r²SCAN at 500 eV (PAW, Γ point, dipole correction) then relaxed it for up to 12 steps, towards 0.12 eV/Å. Atoms tagged 0 stayed where the potentials put them, and those tagged 2 moved as one body. The undoped stacks' and crystalline oxides' values were calculated beforehand in the DFT code, with the same PAW files. A threshold shift is the vacuum step of a blank, which is the same stack with a layer of HfO₂, less this stack's. In trials with P alone, at eight cations a cell, no chain of bonds joined the silica to the hafnia in 3 of 16 cells. The shift of such a cell is that of two separate faces with the oxide between them, and not of a bonded gate stack. The blank's layer has as many cations as this one. What HSE06 adds to the blank is taken from a blank with eight. No cell was tested for whether bonds still join the silica to the hafnia.", "check_against_measurements": "At this dose the method failed its check. With La, Al and Y, mean shifts from the blank were 0.165 V off, where predicting no shift gives 0.166, though the three came out in the measured order. From the stack with no layer, which wasn't the check's zero, they were 0.05 V off. The measured values were interpolated or scaled from other doses, and the other elements and quantities are unchecked at this one. No measured shift was compared for P.", "limits": "There is no silicon channel, gate metal or fixed charge, and the layer was put at the interface by hand. The potentials have no explicit long-range electrostatics. PET-MAD's energies favour large dipoles more than r²SCAN's do, so it probably exaggerates differences between layers. The slab's free faces can set its gap. The melt's height is fixed by an assumed volume for each oxide, which the added thickness mostly repeats.", "note": "This is one small glass. Its step scatters from glass to glass by 0.6 to 1.2 V, depending on the layer, so only the mean of many is a prediction. A state's shares are as the DFT code divides it among the atoms, and another division would give other shares.", "zero_of_the_shifts": "The blank only adds HfO₂ to HfO₂, which should shift nothing, yet its vacuum step lies 0.21 ± 0.05 V from that of the stack with no layer, for an unknown cause. So the zero of these shifts is unsure by about that much, and those from the blank were mostly more negative than the measured ones.", "threshold_shift_of_all_cells_V": {"mean": -0.43, "standard_error": 0.091, "cells": 123, "mean_from_the_stack_with_no_layer": -0.207}, "r2SCAN": {"vacuum_step_hafnia_less_silica_eV": 0.159, "slab_gap_eV": 4.04, "highest_filled_state_shares": {"Si": 0.0, "O": 0.95, "Hf": 0.05, "P": 0.0}, "lowest_empty_state_shares": {"Si": 0.2, "O": 0.66, "Hf": 0.14, "P": 0.0}, "threshold_shift_V": -0.761, "largest_force_left_eV_per_angstrom": 0.119, "dopants": {"P": {"effective_coordination_number": 3.97, "oxygen_bond_angstrom": 1.541, "share_of_its_oxygens_on_Si": 0.06, "share_of_its_oxygens_on_Hf": 0.94}}, "Si_O_Si_bridges": 47, "oxygens_on_one_Si": 2, "O_O_bonds": 0}, "structure_from_the_learned_potentials": {"cell_angstrom": [10.5, 10.5, 29.0], "elements": "Si Si O O O O O Si O O Si O O O Si O O O Si O O Si Si O O O O Si O O O O Si O Si O Si O Si O O O O O Si O Si Si Si O O Si Si O O O O O O Si O O O O O Si O Si Si O Si O O O O Hf O Hf Hf Hf O O O O O O Hf Hf Hf O O O Hf Hf Hf O O O O O Hf O O O O Hf Hf O O Hf O Hf O O O Hf Hf O O O Hf Hf O O Hf O Hf Hf O Hf O Hf O O O O O O O O O O O O O O P O O P O O O O P O O P", "tags": "00011101010000001100100100011011000111101101111110000000010110110001011022212212211211211212211211212222111122221212121212111122212211111111222211111111111111", "positions_angstrom": [[7.484, 8.54, 6.456], [7.099, 0.85, 6.444], [1.597, 6.34, 6.113], [4.73, 0.927, 14.791], [5.572, 4.635, 12.281], [8.496, 0.223, 11.703], [4.735, 9.194, 9.122], [1.865, 8.984, 11.914], [6.748, 2.186, 5.578], [0.499, 0.893, 11.116], [2.865, 2.581, 6.581], [6.34, 3.605, 7.688], [8.898, 7.745, 6.502], [1.711, 3.65, 6.144], [1.023, 4.974, 6.755], [5.766, 0.5, 7.344], [2.938, 5.003, 12.57], [8.141, 4.864, 12.254], [5.43, 6.338, 6.219], [4.28, 2.982, 5.941], [7.063, 2.536, 11.255], [6.027, 9.98, 8.594], [9.657, 0.68, 8.274], [9.81, 3.09, 11.649], [5.428, 6.012, 7.834], [2.886, 7.628, 8.07], [1.308, 4.886, 8.357], [4.14, 4.046, 11.925], [1.674, 6.261, 10.542], [9.919, 5.189, 6.563], [6.543, 0.276, 9.954], [0.327, 5.437, 12.652], [6.574, 5.019, 8.471], [10.076, 2.051, 9.069], [5.82, 3.424, 6.147], [1.507, 3.245, 10.287], [7.05, 0.91, 11.363], [3.948, 2.608, 12.713], [1.741, 6.099, 12.156], [6.456, 7.503, 5.79], [3.129, 1.382, 10.673], [9.838, 5.196, 10.242], [7.07, 8.876, 8.004], [2.085, 7.574, 12.732], [6.899, 4.143, 11.484], [6.669, 4.804, 10.036], [9.672, 4.694, 11.77], [2.7, 1.396, 12.282], [9.874, 10.219, 11.011], [3.097, 2.569, 8.18], [2.08, 8.963, 5.984], [1.762, 10.338, 6.814], [2.645, 7.499, 6.466], [8.332, 1.097, 7.464], [2.472, 10.2, 8.258], [7.482, 9.965, 5.644], [10.321, 6.966, 8.514], [2.539, 8.817, 10.464], [4.007, 6.961, 5.776], [0.576, 5.852, 9.429], [2.552, 10.289, 12.641], [2.395, 1.121, 6.06], [9.536, 10.023, 9.426], [3.983, 3.846, 10.33], [0.201, 0.15, 7.144], [9.241, 6.435, 7.393], [7.943, 5.784, 8.084], [0.188, 2.362, 10.528], [3.154, 8.936, 8.992], [0.213, 9.036, 11.738], [2.951, 2.724, 9.756], [5.884, 4.93, 5.492], [5.565, 4.028, 21.492], [5.567, 7.528, 21.485], [8.092, 0.534, 21.686], [0.443, 1.862, 16.555], [8.09, 7.532, 21.683], [4.308, 0.528, 23.069], [6.508, 0.664, 18.638], [9.558, 4.03, 23.081], [2.838, 7.525, 21.676], [4.082, 7.758, 18.417], [10.174, 9.513, 18.359], [0.318, 0.541, 21.488], [1.242, 5.642, 19.815], [9.379, 7.047, 18.898], [4.31, 4.026, 23.075], [5.382, 5.402, 16.37], [6.875, 3.947, 19.015], [5.598, 2.28, 23.449], [8.981, 8.288, 16.504], [0.314, 4.028, 21.498], [9.558, 7.531, 23.07], [5.884, 7.532, 19.335], [0.188, 3.899, 19.353], [3.159, 2.274, 23.504], [7.046, 2.456, 17.442], [2.364, 2.092, 15.745], [0.35, 9.282, 23.432], [1.753, 5.11, 15.284], [1.727, 9.278, 21.965], [0.316, 7.527, 21.487], [2.842, 0.531, 21.679], [3.16, 9.276, 23.49], [6.123, 0.582, 12.706], [7.73, 2.88, 15.656], [8.522, 6.399, 17.28], [4.698, 1.137, 18.108], [8.409, 5.786, 23.503], [9.562, 0.532, 23.073], [5.569, 0.538, 21.49], [1.723, 2.278, 21.978], [2.838, 9.1, 16.594], [5.598, 9.279, 23.437], [6.979, 2.161, 19.893], [6.974, 5.78, 21.974], [0.828, 0.543, 19.347], [8.09, 4.031, 21.695], [1.654, 2.266, 13.122], [3.16, 5.781, 23.501], [0.716, 7.494, 19.212], [6.977, 9.282, 21.973], [1.486, 2.407, 19.914], [6.807, 5.831, 19.899], [3.634, 0.538, 16.619], [10.097, 1.966, 18.372], [4.307, 7.525, 23.064], [1.722, 5.775, 21.977], [8.411, 9.281, 23.501], [2.719, 3.526, 14.464], [0.349, 5.783, 23.449], [6.974, 2.282, 21.98], [1.63, 9.222, 19.869], [10.05, 0.076, 16.123], [6.64, 9.317, 19.698], [7.263, 0.81, 15.051], [1.902, 0.752, 17.718], [9.975, 5.668, 16.049], [8.804, 4.485, 18.57], [1.367, 6.64, 17.346], [8.411, 2.28, 23.508], [5.598, 5.779, 23.441], [0.35, 2.278, 23.452], [2.839, 4.027, 21.692], [9.651, 2.822, 15.435], [7.99, 10.367, 17.534], [9.264, 9.665, 17.091], [0.956, 4.122, 17.4], [4.325, 7.127, 16.002], [4.111, 8.314, 16.944], [5.221, 4.53, 18.07], [6.41, 2.748, 14.033], [5.183, 9.421, 16.874], [7.307, 4.882, 16.025], [6.099, 1.232, 14.165], [4.392, 4.204, 15.168], [6.602, 6.938, 17.522], [0.906, 5.438, 16.519]]}, "structure_after_r2SCAN": {"cell_angstrom": [10.5, 10.5, 29.0], "elements": "Si Si O O O O O Si O O Si O O O Si O O O Si O O Si Si O O O O Si O O O O Si O Si O Si O Si O O O O O Si O Si Si Si O O Si Si O O O O O O Si O O O O O Si O Si Si O Si O O O O Hf O Hf Hf Hf O O O O O O Hf Hf Hf O O O Hf Hf Hf O O O O O Hf O O O O Hf Hf O O Hf O Hf O O O Hf Hf O O O Hf Hf O O Hf O Hf Hf O Hf O Hf O O O O O O O O O O O O O O P O O P O O O O P O O P", "tags": "00011101010000001100100100011011000111101101111110000000010110110001011022212212211211211212211211212222111122221212121212111122212211111111222211111111111111", "positions_angstrom": [[7.484, 8.54, 6.456], [7.099, 0.85, 6.444], [1.597, 6.34, 6.113], [4.655, 0.456, 14.704], [5.56, 4.453, 12.356], [8.507, 0.166, 11.688], [4.735, 9.194, 9.122], [1.846, 8.843, 11.888], [6.748, 2.186, 5.578], [0.503, 0.82, 11.063], [2.865, 2.581, 6.581], [6.34, 3.605, 7.688], [8.898, 7.745, 6.502], [1.711, 3.65, 6.144], [1.023, 4.974, 6.755], [5.766, 0.5, 7.344], [2.91, 4.859, 12.588], [8.114, 4.798, 12.22], [5.43, 6.338, 6.219], [4.28, 2.982, 5.941], [7.046, 2.451, 11.282], [6.027, 9.98, 8.594], [9.657, 0.68, 8.274], [9.812, 3.036, 11.64], [5.428, 6.012, 7.834], [2.886, 7.628, 8.07], [1.308, 4.886, 8.357], [4.11, 3.889, 12.01], [1.67, 6.168, 10.56], [9.919, 5.189, 6.563], [6.58, 0.261, 9.913], [0.301, 5.362, 12.652], [6.574, 5.019, 8.471], [10.076, 2.051, 9.069], [5.82, 3.424, 6.147], [1.524, 3.188, 10.298], [7.048, 0.824, 11.357], [3.909, 2.397, 12.703], [1.746, 5.963, 12.174], [6.456, 7.503, 5.79], [3.108, 1.258, 10.597], [9.82, 5.161, 10.232], [7.07, 8.876, 8.004], [2.075, 7.455, 12.725], [6.866, 4.061, 11.481], [6.625, 4.756, 10.038], [9.65, 4.639, 11.758], [2.688, 1.219, 12.198], [9.874, 10.153, 10.984], [3.097, 2.569, 8.18], [2.08, 8.963, 5.984], [1.762, 10.338, 6.814], [2.645, 7.499, 6.466], [8.332, 1.097, 7.464], [2.472, 10.2, 8.258], [7.482, 9.965, 5.644], [10.321, 6.966, 8.514], [2.521, 8.72, 10.434], [4.007, 6.961, 5.776], [0.563, 5.831, 9.439], [2.564, 10.133, 12.591], [2.395, 1.121, 6.06], [9.524, 9.998, 9.394], [4.01, 3.719, 10.396], [0.201, 0.15, 7.144], [9.241, 6.435, 7.393], [7.943, 5.784, 8.084], [0.202, 2.312, 10.533], [3.154, 8.936, 8.992], [0.202, 8.945, 11.679], [2.961, 2.659, 9.763], [5.884, 4.93, 5.492], [5.463, 3.21, 21.51], [5.465, 6.711, 21.503], [7.991, -0.283, 21.704], [0.386, 1.118, 16.577], [7.988, 6.715, 21.701], [4.207, -0.289, 23.087], [6.39, -0.124, 18.596], [9.456, 3.213, 23.099], [2.737, 6.708, 21.694], [4.045, 7.099, 18.302], [10.104, 8.771, 18.389], [0.216, -0.276, 21.506], [1.149, 4.846, 19.842], [9.261, 6.315, 18.985], [4.208, 3.209, 23.093], [5.371, 4.782, 16.404], [6.775, 3.156, 19.057], [5.496, 1.463, 23.467], [8.944, 7.534, 16.53], [0.212, 3.211, 21.516], [9.457, 6.714, 23.088], [5.756, 6.757, 19.374], [0.111, 3.109, 19.384], [3.057, 1.457, 23.522], [6.995, 1.704, 17.457], [2.292, 1.451, 15.716], [0.248, 8.466, 23.45], [1.669, 4.528, 15.346], [1.625, 8.462, 21.983], [0.214, 6.71, 21.505], [2.741, -0.286, 21.697], [3.058, 8.459, 23.508], [6.054, 0.334, 12.584], [7.711, 2.224, 15.723], [8.445, 5.675, 17.359], [4.613, 0.537, 18.075], [8.307, 4.969, 23.521], [9.46, -0.285, 23.09], [5.467, -0.279, 21.508], [1.621, 1.461, 21.996], [2.886, 8.468, 16.423], [5.496, 8.462, 23.455], [6.863, 1.337, 19.895], [6.873, 4.963, 21.992], [0.8, -0.246, 19.358], [7.988, 3.214, 21.713], [1.602, 2.043, 13.041], [3.058, 4.964, 23.518], [0.604, 6.711, 19.305], [6.875, 8.466, 21.991], [1.416, 1.614, 19.931], [6.704, 5.045, 19.91], [3.581, -0.067, 16.582], [10.051, 1.195, 18.378], [4.205, 6.708, 23.082], [1.62, 4.958, 21.995], [8.309, 8.464, 23.519], [2.65, 2.988, 14.558], [0.247, 4.966, 23.467], [6.872, 1.465, 21.998], [1.569, 8.429, 19.885], [10.001, -0.673, 16.144], [6.525, 8.528, 19.697], [7.179, 0.23, 14.938], [1.861, 0.006, 17.703], [9.875, 4.92, 16.121], [8.722, 3.706, 18.629], [1.246, 5.941, 17.425], [8.309, 1.464, 23.526], [5.496, 4.962, 23.459], [0.248, 1.461, 23.47], [2.737, 3.21, 21.71], [9.622, 2.103, 15.465], [7.926, 9.615, 17.526], [9.21, 8.917, 17.112], [0.897, 3.402, 17.429], [4.431, 6.556, 15.893], [4.148, 7.705, 16.856], [5.178, 3.827, 18.051], [6.374, 2.301, 14.112], [5.19, 8.854, 16.891], [7.269, 4.207, 16.078], [6.029, 0.794, 14.117], [4.336, 3.676, 15.162], [6.544, 6.262, 17.564], [0.806, 4.739, 16.594]]}, "run_times": ["melt and quench of 2 cells with the learned potential PET-MAD, 64 runs (158 atoms): 2,179 to 6,415 s each on 4 vCPUs (AMD EPYC, Intel Xeon).", "r²SCAN relaxation, 128 runs (158 atoms): 103 to 735 s each on 16 vCPUs (AMD EPYC, Intel Xeon).", "HSE06 single point, 4 runs (158 atoms): 361 to 470 s each on 16 vCPUs (AMD EPYC)."]}